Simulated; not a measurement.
{"formula": "LaZr3F15", "space_group": "R3m", "property": "relaxed structure and formation energy", "method": {"name": "r²SCAN", "program": "dft", "known_error": "On oxides and halides in our tests, it missed measured formation enthalpies by 0.07 eV per atom and volumes by 1% on average. Its competing phases and elements may have used any of our builds. Put on one zero, their energies agreed within 0.13 meV per atom in nine of ten, but about one magnetic run in fifty ended in another state."}, "notes": ["The hull is built from a list of measured and predicted phases of these elements, in the same method. Most of those were relaxed by a learned potential and then loosely by DFT, which in a few left the potential's cell as it was.", "In our tests the cohesive energies of 22 transition metals missed by 0.4 eV per atom on average, and a compound carries its elements' errors in proportion.", "A label such as F1 counts that element's sites, in the structure's order.", "The formation energy is relative to double hcp La, ω-Zr (lower in r²SCAN than its usual form) and F₂ molecules.", "The gap of a halide in r²SCAN is typically 25 to 35% too narrow, by our tests."], "values": {"formation_energy_eV_per_atom": -4.12, "energy_above_hull_meV_per_atom": 23, "cohesive_energy_eV_per_atom": 5.92, "band_gap_eV": 6.7, "gap_is_direct": false, "least_direct_gap_eV": 6.74, "density_g_per_cm3": 4.2, "volume_Å3_per_atom": 14.53, "magnetic_order": "none", "dimensions_of_bonding": 3, "is_polar": true, "nearest_neighbours_Å": {"Zr–F": 1.97, "La–F": 2.39}, "neighbours": {"La": "9 F (3 at 2.39, 3 at 2.40 and 3 at 2.46 Å) [LaF₉ tricapped trigonal prism]", "Zr": "7 F at 1.97 to 2.20 Å [ZrF₇ pentagonal bipyramid]", "F1": "1 Zr at 1.97 Å and 1 La at 2.40 Å", "F2": "1 Zr at 2.03 Å and 1 La at 2.39 Å", "F3": "1 Zr at 1.98 Å and 1 La at 2.46 Å", "F4": "2 Zr at 2.12 and 2.20 Å (155° apart)"}, "lowest_mixture_of_other_formulas": [{"formula": "ZrF4", "space_group": "P2_1/c", "share_of_atoms": 0.789, "formation_energy_eV_per_atom": -4.045, "structure_is_from": "the Materials Project"}, {"formula": "LaF3", "space_group": "P-3c1", "share_of_atoms": 0.21, "formation_energy_eV_per_atom": -4.508, "structure_is_from": "the Materials Project"}], "energy_above_that_mixture_meV_per_atom": 23}, "structure": {"cell": {"a": 12.407, "c": 6.213}, "sites": [["La", "3a", 0, 0, 0.0217], ["Zr", "9b", 0.1442, 0.8558, 0.5161], ["F", "9b", 0.0741, 0.9259, 0.3107], ["F", "9b", 0.0801, 0.9199, 0.755], ["F", "9b", 0.2189, 0.7811, 0.7028], ["F", "18c", 0.0802, 0.3746, 0.2954]], "relaxed_in": "r²SCAN", "before_relaxation": {"source": "a calculated one from the Open Quantum Materials Database", "space_group": "R3m", "cell": {"a": 12.174, "c": 5.903}, "sites": [["La", "3a", 0, 0, 0], ["Zr", "9b", 0.1482, 0.8518, 0.485], ["F", "9b", 0.069, 0.931, 0.3107], ["F", "9b", 0.0898, 0.9102, 0.7666], ["F", "9b", 0.2184, 0.7816, 0.7106], ["F", "18c", 0.083, 0.3747, 0.2369]]}}, "notes_on_the_results": {"notes": ["DFT reaches this structure both by itself and after a learned potential has taken the relaxation's first steps. No distortion of lower symmetry was looked for, except any that an order of spins or orbitals brings, so the crystal may be unstable against one.", "Through its 9 F, La shares corners with 9 Zr. Through its 7 F, Zr shares corners with 3 La and 4 Zr.", "Another structure of this formula, one built by analogy with a form of GdZr₃F₁₅, in space group C2/c, lies 1 meV per atom below the crystal, which counts as a tie, and its volume is about 3% smaller.", "The relaxed crystal is itself among the listed phases, one built by analogy.", "No moments survive from a start with parallel spins.", "The band gap is indirect, from a point near k = (1, 0, 0.23) to a point near k = (0.33, 0.33, 0.5). The least direct gap lies at the zone-boundary point k = (0.5, 0, 0.5). Here k is in the reciprocal axes of the conventional cell."]}, "run_times": {"relaxation_and_ground_state": ["The learned potential PET-MAD, first guess at the structure, which DFT may not use (19 atoms): 17 s on 4 vCPUs (AMD EPYC).", "r²SCAN single point, 3 runs (19 atoms): from 21 s to 23 s (both of those: 54 k-points, spin-polarised) on 4 vCPUs (AMD EPYC), summing to 66 s.", "r²SCAN relaxation (19 atoms, 54 k-points, 5 steps): 11 s on 16 vCPUs (AMD EPYC).", "r²SCAN relaxation (19 atoms, 28 k-points, 6 steps): 22 s on 4 vCPUs (AMD EPYC).", "r²SCAN single point with band energies, 2 runs (19 atoms, 54 k-points): 11 s (bands at 50 k-points) and 11 s (bands at 45 k-points) on 16 vCPUs (AMD EPYC).", "Together these used 16 vCPU-minutes."]}}